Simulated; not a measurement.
{"formula": "CaMgZn", "space_group": "Cmcm", "property": "optical response and colour of a metal", "method": {"name": "r²SCAN", "program": "dft", "known_error": "In our tests on 21 metals, its reflectance near 633 nm missed the measured one by 4 percentage points in the median, but by 19 to 28 in copper, TiN and AuAl₂, and in an earlier test by 38 in VN."}, "notes": ["The spectrum is that of independent particles, without local fields or spin–orbit coupling. The free electrons' damping isn't calculated, but taken as 0.1 eV. The transitions between bands are smeared by 0.1 eV, and their lifetimes, which would smooth peaks and dips, are left out.", "A reflectance is a flat surface's at normal incidence, and the colour is that of its mirror reflection in daylight. They and ε are means over polarisations. The film is free-standing and has that mean ε, and the sunlight is AM1.5G. The sphere is far smaller than the wavelength, and a value for a range is a mean over photon energy.", "The lowest plasmon is taken as the first energy at which ε₁ rises through zero with an ε₂ under 2, or under 5 if that zero is sharp. The strongest peak of energy loss can lie far higher. Over 8 eV ε₁ often grazes zero, so the plasmon can be many eV wide, and another zero could have counted. Its energy hasn't been tested against measurement."], "structure": {"cell": {"a": 4.533, "b": 10.941, "c": 5.933}, "sites": [["Ca", "4c", 0, 0.2942, 0.25], ["Mg", "4a", 0, 0, 0], ["Zn", "4c", 0, 0.5867, 0.25]], "relaxed_in": "r²SCAN", "starting_structure": "a calculated one from the Alexandria database"}, "values": {"unscreened_plasma_energy_of_free_electrons_eV": 5.38, "least_unscreened_plasma_energy_over_polarisations_eV": 4.86, "polarisation_of_plasmon_and_onset": "along a", "lowest_plasmon_eV": 10.83, "interband_onset_eV": null, "reflectance_percent": {"450 nm": 71, "550 nm": 77, "633 nm": 75, "650 nm": 75}, "permittivity_at_633_nm": {"ε1": -16, "ε2": 12}, "interband_ε2": {"0.5 eV": 60, "0.75 eV": 39, "1 eV": 33, "1.25 eV": 27, "1.5 eV": 20, "2 eV": 11, "3 eV": 4.2, "5 eV": 3.0}, "plasmonic_quality_−ε1/ε2_at_633_nm": 1.3, "colour_CIELAB": {"L*": 90, "a*": -2, "b*": 4, "C*": 5}, "sunlight_absorbed_by_an_opaque_piece_percent": 24, "daylight_through_a_10_nm_film_percent": 35, "width_of_hyperbolic_range_eV": 0.0, "absorption_of_a_small_sphere_in_water_um2_per_um3": {"400 to 700 nm": 25, "700 to 1350 nm": 3.8}, "mean_interband_ε2_from_800_to_2500_nm": 33}, "ground_state": {"method": "r²SCAN", "program": "dft", "energy_above_hull_meV_per_atom": 32, "magnetic_order": "none"}, "notes_on_the_results": {"notes": ["The free electrons' plasma energy is 5.38 eV (6.2 along a, 4.9 along b and 5.0 along c). The plasmon is given for light polarised along a, where the crystal conducts best. With the transitions between bands, the lowest plasmon lies at 10.83 eV, where that polarisation's ε₁ rises through zero and ε₂, with the free electrons' part, is 0.24.", "For light polarised along a, the ε₂ of the transitions between bands is already over 1 at 0.3 eV, the lowest energy that is looked at, so no onset is given. A clear window, in which it stays under 1 just above the plasmon, is looked for only where the plasmon lies under 5 eV.", "At 633 nm, by axis, ε is −14 + 8.9i along a, −11 + 13i along b and −22 + 15i along c. Depending on the polarisation, it reflects 77% along a, 68% along b and 80% along c, a contrast of 12 points.", "Between 0.5 and 5 eV, a small sphere of it in water absorbs with its most prominent peak at 4.28 eV, where its cross-section for each volume is 140 μm² per μm³ and ε is −2.6 + 1.9i for the polarisation that absorbs most. The sphere's plasmon needs ε₁ near −3.5 and a small ε₂.", "The remaining notes are on the crystal's structure and ground state.", "Another structure of this formula, one from Alexandria in space group Pnma, lies 14 meV per atom below the crystal."]}, "run_times": {"this_property": ["r²SCAN single point with independent-particle optics (6 atoms, 384 k-points, 86 bands, k·p interpolation between the k-points): 51 s on 4 vCPUs (Intel Xeon)."]}}